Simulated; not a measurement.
{"formula": "La5RhIr2", "space_group": "Cmcm", "property": "plasma frequency and Fermi velocity", "method": {"name": "r²SCAN", "program": "The DFT code and BoltzTraP2 26.3.1", "known_error": "In our tests on 28 metals, its plasma frequencies missed the measured ones by 13% in the median and were mostly too high, most of all in the magnets Fe and FeSn, at 1.7 and 2.6 times the measured."}, "notes": ["BoltzTraP2 interpolated the bands from 513 irreducible k-points. The sums over the Fermi surface are at 300 K, without spin–orbit coupling. The plasma frequency is Drude's, unscreened. All electrons are taken to have one mean free path λ, which isn't calculated. Correlations that make electrons heavier are left out."], "structure": {"cell": {"a": 5.707, "b": 13.395, "c": 14.083}, "sites": [["La", "4c", 0, 0.2475, 0.25], ["La", "8f", 0, 0.1726, 0.5669], ["La", "8f", 0, 0.4496, 0.6184], ["Rh", "4c", 0, 0.7046, 0.25], ["Ir", "8f", 0, 0.3523, 0.061]], "relaxed_in": "r²SCAN", "starting_structure": "a calculated one from the Alexandria database"}, "values": {"plasma_frequency_eV": 2.28, "rms_fermi_velocity_1e5_m_per_s": 3.2, "resistivity_times_mean_free_path_1e-16_ohm_m2": 33.4, "lowest_plasma_frequency_eV": 1.09, "highest_plasma_frequency_eV": 2.71, "resistivity_times_mean_free_path_along_best_axis_1e-16_ohm_m2": 24.3, "resistivity_times_mean_free_path_along_worst_axis_1e-16_ohm_m2": 124}, "ground_state": {"method": "r²SCAN", "program": "dft", "energy_above_hull_meV_per_atom": 69, "magnetic_order": "none"}, "notes_on_the_results": {"notes": ["The plasma frequency is 2.71 eV along a, 2.65 along c and 1.09 along b, with a root mean square of 2.28. On their own k-mesh, these sums have 0.65 states per eV and atom at the Fermi level.", "The resistivity times λ is 24.3 × 10⁻¹⁶ Ω m² along c, 24.6 along a and 124 along b, with a harmonic mean of 33.4."]}, "run_times": {"this_property": ["r²SCAN single point with band energies, 7 runs (16 atoms, 80 k-points): from 15 s (bands at 35 k-points) to 5.0 min (bands at 513 k-points) on 16 vCPUs, summing to 12 min.", "BoltzTraP2, band interpolation and Boltzmann transport, 4 runs (16 atoms, 9 bands): from 2 s (35 irreducible k-points) to 4 s (513 irreducible k-points) on 4 vCPUs (AMD EPYC), summing to 11 s.", "Together these used 3.3 vCPU-hours."]}}